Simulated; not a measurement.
{"formula": "AgPb(BF4)F2", "space_group": "P1", "property": "electric field gradients and quadrupole couplings", "method": {"name": "r²SCAN+rVV10", "program": "dft", "known_error": "In our tests on 74 crystals, 83 quadrupole couplings of various elements lay typically 10% from the measured ones, and within 25% four times in five, though small ones can be far off."}, "notes": ["The gradients are for atoms at rest. Vzz is the tensor's principal value of largest size. A coupling is the size of eQVzz/h, for the isotope's tabulated quadrupole moment Q (Stone, IAEA, INDC(NDS)-0833, 2021). A site's number counts its element's sites in the structure's order.", "Spin–orbit coupling is left out, which can move the gradients at and beside Pb. In our tests it moved some heavy elements' by next to nothing, and Bi's in Bi₂Se₃ by over half.", "We haven't compared a gradient at Pb with measurement, so the known error doesn't cover it.", "The remaining notes are on the crystal's structure and ground state.", "r²SCAN+rVV10 puts Cu's and Ag's filled d levels too high, so such a compound's gap is typically 1 to 2 eV too narrow, and can close.", "With spin–orbit coupling a gap in r²SCAN+rVV10 is usually too narrow, so it needn't be nearer the real one than the gap without."], "caution": "Some of these results are doubtful; see the notes after them.", "values": {"sites": {"Ag": {"Vzz_1e21_V_per_m2": -11.3, "asymmetry": 0.44}, "Pb": {"Vzz_1e21_V_per_m2": 19.7, "asymmetry": 0.08}, "B": {"Vzz_1e21_V_per_m2": -0.035, "asymmetry": 0.49, "Vzz_axis": "at 27° to its shortest bond (to F)", "isotope": "11B", "quadrupole_coupling_size_MHz": 0.035, "highest_NQR_line_MHz": 0.018}, "F1": {"Vzz_1e21_V_per_m2": -5.62, "asymmetry": 0.4}, "F2": {"Vzz_1e21_V_per_m2": 14.2, "asymmetry": 0.04}, "F3": {"Vzz_1e21_V_per_m2": 14.5, "asymmetry": 0.13}, "F4": {"Vzz_1e21_V_per_m2": 14.8, "asymmetry": 0.14}, "F5": {"Vzz_1e21_V_per_m2": -5.92, "asymmetry": 0.8}, "F6": {"Vzz_1e21_V_per_m2": 13.1, "asymmetry": 0.22}}}, "structure": {"cell": {"a": 4.401, "b": 4.971, "c": 6.885, "alpha": 68.86, "beta": 72.73, "gamma": 89.51}, "sites": [["Ag", "1a", 0, 0, 0], ["Pb", "1a", 0.7179, 0.2703, 0.4635], ["B", "1a", 0.5657, 0.5317, 0.9497], ["F", "1a", 0.138, 0.173, 0.6233], ["F", "1a", 0.3457, 0.4394, 0.1617], ["F", "1a", 0.5199, 0.3491, 0.8452], ["F", "1a", 0.5281, 0.8172, 0.8305], ["F", "1a", 0.7761, 0.8706, 0.3595], ["F", "1a", 0.8749, 0.5197, -0.0319]], "relaxed_in": "r²SCAN+rVV10", "starting_structure": "a calculated one from the Alexandria database"}, "ground_state": {"method": "r²SCAN+rVV10", "program": "dft", "energy_above_hull_meV_per_atom": 60, "magnetic_order": "none"}, "notes_on_the_results": {"notes": ["By Löwdin's projections, B's p orbital along the axis of Vzz holds 0.52 electrons, and the two across it 0.52 each on average. These counts move charge from anions to cations, so they compare only between sites with like neighbours, and to about 0.03 electron. In our tests an imbalance of under 0.2 electron followed the gradient poorly.", "Where the asymmetry is near 1, Vzz's sign and axis say little."]}, "run_times": {"this_property": ["r²SCAN+rVV10 single point with electric field gradients (9 atoms, 330 k-points): 11 s on 16 vCPUs (Intel Xeon).", "r²SCAN+rVV10 single point (9 atoms, 330 k-points): 11 s on 16 vCPUs (Intel Xeon).", "Together these used 5.9 vCPU-minutes."]}}